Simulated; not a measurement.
{"formula": "MgPd7Sb2As2", "space_group": "I4/mmm", "property": "orbital make-up of the electronic states", "method": {"name": "r²SCAN, with Löwdin's projections of the states", "program": "our DFT code", "known_error": "In our tests on 61 crystals, our DFT code and VASP agreed within 0.05 eV on a centre and 1 point on a share nine times in ten, but another choice of orbitals often changes a share by 10 to 60% of itself, and typically moves a centre by 0.1 eV, or by 0.3 for an early metal's d and 0.7 for a metal's p."}, "notes": ["Our DFT code projects the states on free atoms' orbitals, made orthogonal by Löwdin's method, and our own script averages over energy, so counts and shares are approximate.", "A shell's centre is the mean energy of the middle 80% of its filled states, over all its element's atoms, and its marks are the means around their 10% and 90% points. Its count includes its share of the bonds, so a formally empty shell has one too.", "Energies are from the Fermi level, and states are counted down to −12 eV, or −17 for Sb 5s, Sb 5p, As 4s and As 4p. A shell may have gaps between its marks, so its centre is a mean and needn't be a level. Weight in a distant band can pull a mark far out, and the centre too.", "Densities of states are of both spins, and are converged to about 5%, except beside narrow peaks and in dips. Those at the Fermi level are averaged over about 0.1 eV, so beside a steep edge they take in its tail.", "The rest of the states lies in shells that aren't named, such as most elements' outer s, or in no orbital, as between the atoms. Most metals' empty p shells aren't projected on, so their neighbours' counts and shares take in part of that weight.", "These states are calculated without spin–orbit coupling, which would split Sb 5p."], "structure": {"cell": {"a": 3.893, "c": 30.176}, "sites": [["Mg", "2a", 0, 0, 0], ["Pd", "2b", 0, 0, 0.5], ["Pd", "4e", 0, 0, 0.302], ["Pd", "8g", 0, 0.5, 0.0677], ["Sb", "4e", 0, 0, 0.2133], ["As", "4e", 0, 0, 0.384]], "relaxed_in": "r²SCAN", "starting_structure": "a calculated one from the Alexandria database"}, "values": {"filled_shells": {"Pd 4d": {"electrons_per_atom": 9.3, "centre_eV": -3.14, "lower_mark_eV": -5.0, "upper_mark_eV": -1.4}, "Sb 5s": {"electrons_per_atom": 1.8, "centre_eV": -9.2, "lower_mark_eV": -11.0, "upper_mark_eV": -2.9}, "Sb 5p": {"electrons_per_atom": 3.1, "centre_eV": -3.19, "lower_mark_eV": -5.8, "upper_mark_eV": -0.6}, "As 4s": {"electrons_per_atom": 1.7, "centre_eV": -11.31, "lower_mark_eV": -12.2, "upper_mark_eV": -4.3}, "As 4p": {"electrons_per_atom": 3.4, "centre_eV": -3.64, "lower_mark_eV": -5.7, "upper_mark_eV": -0.6}}, "states_at_the_fermi_level_per_eV_per_atom": 0.43, "mean_states_per_eV_per_atom_in_ranges_from_the_fermi_level": {"−1.5 to 0 eV": 0.66, "−0.3 to 0 eV": 0.48, "0 to 0.3 eV": 0.38, "0 to 1.5 eV": 0.36}, "shares_at_the_fermi_level_percent": {"Pd 4d": 31, "As 4p": 23, "Sb 5p": 20, "Sb 5s": 2, "As 4s": 1, "the rest": 23}, "states_at_the_fermi_level_per_eV_per_atom_of_its_element": {"Pd 4d": 0.23, "Sb 5s": 0.064, "Sb 5p": 0.51, "As 4s": 0.03, "As 4p": 0.6}}, "ground_state": {"method": "r²SCAN", "program": "our DFT code", "energy_above_hull_meV_per_atom": 85, "magnetic_order": "none"}, "notes_on_the_results": {"notes": ["Within 1.5 eV of the Fermi level the density of states, per eV and atom and averaged over about 0.1 eV, is highest (1.11) at −1.45 eV. Within 1.5 eV of the Fermi level it is lowest (0.30) at +0.40 eV."]}, "run_times": {"this_property": ["Our DFT code, r²SCAN single point with density of states (12 atoms, 9×9×9 k-mesh, 17×17×17 k-mesh for the density of states): 75 s on 16 vCPUs (Intel Xeon)."]}}